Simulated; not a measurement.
{"formula": "La5Pd2O12", "space_group": "C2/m", "property": "electronic permittivity and Born charges", "method": {"name": "HSE06 perturbation theory, with the ions held, on the structure from r²SCAN, in its magnetic order", "program": "dft", "known_error": "In our tests of HSE06 on 15 magnetic insulators, beside four in which it gave no value or didn't finish, the electronic permittivity was typically 6% from the measured one, and no crystal's mean error was much over 10%, except in two compounds of Eu, whose values were 20 and 51% too high, but no tested crystal had a moment on a 4d or 5d metal."}, "notes": ["HSE06, or a U, can also open a gap in a crystal that is really a metal, and an insulator's response then doesn't apply to it.", "The indices and the reflectance, at normal incidence, hold well below the gap and above the vibrations, and the polarisability is by Clausius and Mossotti's relation. A single permittivity is a mean over directions, and the single index and the reflectance follow from the mean electronic permittivity. The principal indices are listed lowest first, and the birefringence is their spread.", "Tensors have x along a and y in the plane of a and b, and a Born tensor is that of the atom at its site's listed position, with a row for each direction of the field. An element's sites are numbered in the structure's order.", "The structure's stability wasn't tested in HSE06.", "The remaining notes are on the crystal's structure and ground state.", "Without a U, r²SCAN can turn an insulating oxide or halide with moments into a metal.", "r²SCAN can give a metal moments that are too large, or that the real one lacks, and can choose the wrong order."], "caution": "Some of these results are doubtful; see the notes after them.", "structure": {"cell": {"a": 12.972, "b": 6.096, "c": 7.704, "beta": 107.12}, "sites": [["La", "2a", 0, 0, 0], ["La", "4i", 0.305, 0, 0.6628], ["La", "4i", 0.3068, 0, 0.1433], ["Pd", "4h", 0, 0.2457, 0.5], ["O", "4i", 0.0001, 0, 0.669], ["O", "4i", 0.499, 0, 0.6701], ["O", "8j", 0.1536, 0.2477, 0.0773], ["O", "8j", 0.1599, 0.261, 0.5794]], "relaxed_in": "r²SCAN", "starting_structure": "a guess, made by putting other elements into another crystal's structure, and relaxing or resizing it with learned potentials"}, "values": {"electronic_permittivity": 16.9, "refractive_index": 4.11, "principal_refractive_indices": [2.716, 3.217, 5.75], "birefringence": 3.034, "reflectance_below_the_gap": 0.371, "electronic_polarisability_Å3_per_formula_unit": 58.5, "electronic_permittivity_tensor": [[7.51, 0, -0.61], [0, 33.1, 0], [-0.61, 0, 10.2]], "born_charges_e": [{"site": "La1", "mean": 9.97, "tensor": [[6.32, 0, -3.32], [0, 2.47, 0], [-4.9, 0, 21.11]]}, {"site": "La2", "mean": 4.25, "tensor": [[5.02, 0, -0.98], [0, 4.7, 0], [1.11, 0, 3.04]]}, {"site": "La3", "mean": 6.52, "tensor": [[3.65, 0, 1.05], [0, 10.79, 0], [-0.66, 0, 5.1]]}, {"site": "Pd", "mean": -0.07, "tensor": [[3.67, 0, -0.84], [0, -12.1, 0], [-1.93, 0, 8.22]]}, {"site": "O1", "mean": -3.29, "tensor": [[-1.93, 0, 3.45], [0, 8.02, 0], [4.55, 0, -15.96]]}, {"site": "O2", "mean": -1.18, "tensor": [[-1.33, 0, -1.49], [0, -8.14, 0], [-2.7, 0, 5.94]]}, {"site": "O3", "mean": -3.48, "tensor": [[-2.84, -0.2, -0.04], [-1.23, -3.32, -0.47], [0.47, -0.34, -4.29]]}, {"site": "O4", "mean": -2.13, "tensor": [[-3.28, 0.51, 0.27], [-16.76, 1.06, -5.24], [0.57, 0.33, -4.16]]}]}, "ground_state": {"method": "r²SCAN", "program": "dft", "energy_above_hull_meV_per_atom": 0, "magnetic_order": "ferromagnetic"}, "notes_on_the_results": {"notes": ["Those differ slightly, which adds to the error of any difference between the runs, and can by itself fail a check.", "The field's first k-mesh was too coarse, so HSE06's response is from a finer one.", "The crystal has no gap in r²SCAN, and a separate run found one of 0.22 eV in HSE06.", "Where the gap without exact exchange is narrow or closed, as it is here, HSE06's electronic permittivity can be far off.", "In HSE06, a Born charge on O is over +5 e in one direction, as in very few of our runs. So the electrons may be near an instability, and these values far off."]}, "run_times": {"this_property": ["HSE06 single point (19 atoms, 30 k-points, spin-polarised): 51 s on 16 vCPUs (AMD EPYC).", "HSE06 DFPT permittivity and Born charges with their ground state (19 atoms, 30 k-points, spin-polarised): 1.9 h on 32 vCPUs (AMD EPYC).", "PBEsol+U single point (19 atoms, 36 k-points, spin-polarised): 26 s on 4 vCPUs (AMD EPYC).", "PBEsol+U single point (19 atoms, 300 k-points): 17 s on 16 vCPUs (AMD EPYC).", "PBEsol+U single point with band energies (19 atoms, 300 k-points, bands at 238 k-points): 29 s on 16 vCPUs (AMD EPYC).", "HSE06 DFPT permittivity and Born charges with their ground state (19 atoms, 135 k-points, further k-points of its own for the field's response, spin-polarised): 44 min on 32 vCPUs (AMD EPYC).", "Together these used 85 vCPU-hours."]}}